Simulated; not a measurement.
{"formula": "Hf3Ta3FeGa2", "space_group": "P-62m", "property": "orbital make-up of the electronic states", "method": {"name": "r²SCAN, with Löwdin's projections of the states", "program": "our DFT code", "known_error": "In our tests on 61 crystals, our DFT code and VASP agreed within 0.05 eV on a centre and 1 point on a share nine times in ten, but another choice of orbitals often changes a share by 10 to 60% of itself, and typically moves a centre by 0.1 eV, or by 0.3 for an early metal's d and 0.7 for a metal's p."}, "notes": ["Our DFT code projects the states on free atoms' orbitals, made orthogonal by Löwdin's method, and our own script averages over energy, so counts and shares are approximate.", "A shell's centre is the mean energy of the middle 80% of its filled states, over all its element's atoms, and its marks are the means around their 10% and 90% points. Its count includes its share of the bonds, so a formally empty shell has one too.", "Energies are from the Fermi level, and states are counted down to −12 eV, or −17 for Hf 5d, Ta 5d, Ga 4s and Ga 4p. A shell may have gaps between its marks, so its centre is a mean and needn't be a level. Weight in a distant band can pull a mark far out, and the centre too.", "Densities of states are of both spins, and are converged to about 5%, except beside narrow peaks and in dips. Those at the Fermi level are averaged over about 0.1 eV, so beside a steep edge they take in its tail.", "The rest of the states lies in shells that aren't named, such as most elements' outer s, or in no orbital, as between the atoms. Most metals' empty p shells aren't projected on, so their neighbours' counts and shares take in part of that weight.", "These states are calculated without spin–orbit coupling, which would split Hf 5d and Ta 5d.", "The remaining notes are on the crystal's structure and ground state.", "r²SCAN puts the magnetic metals Cr, Fe and Co too low in energy beside many of their compounds, so one that has been made can seem unstable, most of all where that element is among its competing phases."], "caution": "The crystal's structure or ground state is in some doubt; see the notes after the results.", "values": {"filled_shells": {"Hf 5d": {"electrons_per_atom": 3.1, "centre_eV": -1.85, "lower_mark_eV": -5.1, "upper_mark_eV": -0.3}, "Ta 5d": {"electrons_per_atom": 3.9, "centre_eV": -1.99, "lower_mark_eV": -4.1, "upper_mark_eV": -0.4}, "Fe 3d": {"electrons_per_atom": 6.9, "centre_eV": -2.3, "lower_mark_eV": -3.5, "upper_mark_eV": -0.8}, "Ga 4s": {"electrons_per_atom": 1.1, "centre_eV": -6.76, "lower_mark_eV": -8.5, "upper_mark_eV": -2.9}, "Ga 4p": {"electrons_per_atom": 2.5, "centre_eV": -2.53, "lower_mark_eV": -5.6, "upper_mark_eV": -0.7}}, "states_at_the_fermi_level_per_eV_per_atom": 0.63, "mean_states_per_eV_per_atom_in_ranges_from_the_fermi_level": {"−1.5 to 0 eV": 0.99, "−0.3 to 0 eV": 0.9, "0 to 0.3 eV": 0.58, "0 to 1.5 eV": 0.61}, "shares_at_the_fermi_level_percent": {"Ta 5d": 38, "Hf 5d": 36, "Fe 3d": 11, "Ga 4p": 7, "the rest": 9}, "states_at_the_fermi_level_per_eV_per_atom_of_its_element": {"Hf 5d": 0.67, "Ta 5d": 0.71, "Fe 3d": 0.62, "Ga 4s": 0.009, "Ga 4p": 0.19}}, "structure": {"cell": {"a": 7.521, "c": 3.256}, "sites": [["Hf", "3f", 0.4022, 0, 0], ["Ta", "3g", 0.7525, 0, 0.5], ["Fe", "1a", 0, 0, 0], ["Ga", "2d", "1/3", "2/3", 0.5]], "relaxed_in": "r²SCAN", "starting_structure": "a calculated one from the Open Quantum Materials Database"}, "ground_state": {"method": "r²SCAN", "program": "our DFT code", "energy_above_hull_meV_per_atom": 55, "magnetic_order": "antiferromagnetic"}, "notes_on_the_results": {"notes": ["Within 1.5 eV of the Fermi level the density of states, per eV and atom and averaged over about 0.1 eV, is highest (1.17) at the lower end of that range. Within 1.5 eV of the Fermi level it is lowest (0.54) at +0.85 eV.", "The remaining notes are on the crystal's structure and ground state.", "DFT often gives a metal weak moments that the real one lacks, so this one's may not be real."]}, "run_times": {"this_property": ["Our DFT code, r²SCAN single point with density of states (18 atoms, 165 k-points, 900-point k-mesh for the density of states, spin-polarised): 3.2 min on 16 vCPUs (AMD EPYC)."]}}